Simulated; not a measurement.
{"formula": "Li2Ta4O11", "space_group": "R-3c", "property": "lattice thermal conductivity", "of": {"temperature_K": 600}, "method": {"name": "the phonons' Boltzmann equation with three-phonon, four-phonon and isotope scattering, and wave-like tunnelling between branches, on forces from r²SCAN", "program": "The DFT code, phono3py 4.13 and FourPhonon 1.3, with our own scripts for the force constants", "known_error": "In our tests near 300 K, some in PBEsol, crystals that were too anharmonic for this method or had imaginary modes came out at 0.3 to 4 times the measured value."}, "notes": ["The crystal is taken as perfectly ordered, and any mixing of its elements on one kind of site, as in a solid solution, would usually lower the conductivity, and greatly if their masses differ widely.", "An element's sites are numbered in the order in which the structure lists them.", "Wavevectors q are in the reciprocal axes of the conventional cell.", "The values leave out spin–orbit coupling.", "The remaining notes are on the crystal's structure and ground state.", "In a wide-gap oxide of Ti, V, Nb, Ta, Mo or W, the gap in r²SCAN is typically 0 to 15% below the measured edge of absorption, by our tests.", "With spin–orbit coupling a gap in r²SCAN is usually too narrow, so it needn't be nearer the real one than the gap without."], "caution": "Some of these results are doubtful; see the notes after them.", "values": {"conductivity_W_per_m_K": null}, "structure": {"cell": {"a": 6.219, "c": 36.579}, "sites": [["Li", "12c", 0, 0, 0.1476], ["Ta", "6b", 0, 0, 0], ["Ta", "18e", 0.3586, 0, 0.25], ["O", "12c", 0, 0, 0.0933], ["O", "18e", 0.756, 0, 0.25], ["O", "36f", 0.0575, 0.2872, 0.531]], "relaxed_in": "r²SCAN", "starting_structure": "a calculated one from the Materials Project"}, "ground_state": {"method": "r²SCAN", "program": "dft", "energy_above_hull_meV_per_atom": 31, "magnetic_order": "none"}, "notes_on_the_results": {"notes": ["The conductivity isn't settled, since at 600 K the calculated widths of its phonons are on average 22.8% of their frequencies, counting none as over 100%, and we trust this perturbation theory only up to 8%. Without four-phonon scattering, whose calculated rates are unsure once they are so high, the mean width would be 9.2%. The fitted force constants give no imaginary phonon.", "The solution itself came to 1.46 W/(m K), as a mean over directions. That and the figures below may be far off, and count as no values. In our tests, crystals that were too anharmonic mostly came out at 0.4 to 0.9 times their measured conductivities, but CuI at 4 times. The force constants were fitted to the forces in 44 randomly displaced supercells, with Born charges found by perturbation theory with r²SCAN.", "By direction, the solution came to 1.32 W/(m K) in the plane of a and b, and 1.74 along c.", "The heat capacity is 3.17 MJ/(m³ K). In displacements as large as classical thermal motion's, the cubic forces are 19% of the harmonic ones. The strongest bonds set that figure, which says little of a loosely held atom. Over all the modes, most of which carry little heat, the phonons' widths are on average 22.8% of their frequencies, and would be 9.2% without four-phonon scattering. Four-phonon collisions make 34% of the scattering of those that carry the heat.", "Half of the heat is carried by phonons below 64 cm⁻¹, and nine tenths below 464, in a spectrum that reaches 912. Half is carried by free paths of over 2.0 nm, in modes that hold 1.00% of the heat capacity. Half is carried by phonons that are faster than 2.8 km/s, and half by those that live longer than 0.72 ps. These medians follow whichever modes still carry the heat, so more scattering can raise them.", "By frequency, in steps of 100 cm⁻¹ from zero, the shares of the heat are 72, 9, 3, 3, 4, 3 and 2%, with 3% above 700. By branch, counted from the lowest at each wavevector, the first 6 carry 17, 20, 5, 4, 17 and 3%, and the other 96 together 35%.", "These are the 8 modes with the largest shares of the heat on this mesh of 147 wavevectors, each with its number of equivalent wavevectors, its frequency, speed and lifetime, and their joint share: branch 5 at q = (0, 0, 1), a wave that triples the cell, ×2, 56 cm⁻¹, 5.8 km/s, 4.4 ps, 8.9%; branch 2 at q = (1/7, 0, 0), ×6, 30 cm⁻¹, 3.3 km/s, 5.2 ps, 8.2%; branch 1 at q = (0, 0, 1), a wave that triples the cell, ×2, 31 cm⁻¹, 3.0 km/s, 7.6 ps, 4.1%; branch 2 at q = (0, 0, 1), a wave that triples the cell, ×2, 31 cm⁻¹, 3.0 km/s, 7.6 ps, 4.1%; branch 5 at q = (1/7, 0, 1), ×6, 70 cm⁻¹, 4.3 km/s, 1.4 ps, 3.6%; branch 1 at q = (0, 1/7, 1), ×6, 34 cm⁻¹, 3.0 km/s, 2.1 ps, 2.6%; branch 1 at q = (1/7, 0, 0), ×6, 20 cm⁻¹, 3.3 km/s, 1.7 ps, 2.5%; branch 3 at q = (1/7, 0, 0), ×6, 46 cm⁻¹, 4.3 km/s, 0.69 ps, 1.8%. The modes nearest Γ also stand for the longer waves that the mesh misses, so their shares, and those of the lowest frequencies, depend on the mesh. The four-phonon rates are sampled at random, so the lifetime and share of a mode that is scattered mostly that way can be far off.", "It would be 23% higher without four-phonon scattering, the same with one isotope of each element, and the same by relaxation times. Tunnelling between modes gives 66% of it, or 0.96 W/(m K), which is left out of the shares of the heat above. Our own correction for the longest sound waves, which phono3py's mesh samples poorly, gives 6% of the conductivity. In grains of 100 nm, whose walls scatter every phonon, it is 1.42 W/(m K), or 97% as much. Of the heat in those grains, tunnelling aside, half is carried below 67 cm⁻¹ and nine tenths below 477, and the lowest three branches carry 40%. With the bulk crystal's tunnelling, the conductivity within such a grain is 1.30 W/(m K) along a, 1.30 along b and 1.66 along c. Tunnelling isn't calculated again for the mean values without four-phonon scattering, with one isotope of each element and in grains, but is held at 0.96 W/(m K).", "By the fitted force constants, the lowest optical mode at Γ is 61 cm⁻¹, moving the atoms mostly perpendicular to c, with 85% of its kinetic energy on Ta (85% on Ta2) and 13% on O; and the lowest mode of the waves that double the cell, at q = (0, 0, 3/2), is 43 cm⁻¹, moving the atoms mostly perpendicular to c, with 82% of its kinetic energy on Ta (71% on Ta2 and 11% on Ta1) and 17% on O.", "At 600 K its phonons are strongly damped. Heat then also shifts their frequencies, which is left out, and can change the value by a third or more. The widths and the four-phonon share may be too high, and the conductivity too low, since the crystal has stiff bonds, with phonons up to 912 cm⁻¹, and where such bonds swing, as in a molecular ion, this method can overstate four-phonon scattering.", "A separate calculation of its harmonic spectrum, by frozen waves, found no imaginary mode at its own wavevectors."]}, "run_times": {"this_property": ["Drawing of randomly displaced supercells: 4 s on 4 vCPUs (AMD EPYC).", "r²SCAN single point, 48 runs: from 8 s (102 atoms, 2 k-points) to 52 s (170 atoms, 6 k-points) on 16 vCPUs (AMD EPYC), summing to 15 min.", "r²SCAN DFPT permittivity and Born charges with their ground state (34 atoms, 32 k-points, further k-points of its own for the field's response): 21 s on 16 vCPUs (AMD EPYC).", "phono3py and FourPhonon, phonon Boltzmann transport with three-phonon scattering and randomly sampled four-phonon processes, after a fit of force constants to given forces (34 atoms, 147 three-phonon q-points): 6.0 min on 16 vCPUs (Intel Xeon).", "Together these used 5.7 vCPU-hours."]}}